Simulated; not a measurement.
{"formula": "SrCu4Sb2", "space_group": "R-3m", "property": "band gap", "method": {"name": "HSE06, without phonons or spin–orbit coupling, but for the values that name the coupling", "program": "dft", "known_error": "In our tests HSE06 closed several narrow gaps, of up to 0.3 eV, and an optical one of 0.75 eV. A zero can also be false where the real crystal has a lower symmetry."}, "structure": {"cell": {"a": 4.344, "c": 24.938}, "sites": [["Sr", "3a", 0, 0, 0], ["Cu", "6c", 0, 0, 0.1413], ["Cu", "6c", 0, 0, 0.4478], ["Sb", "6c", 0, 0, 0.2468]], "relaxed_in": "r²SCAN", "starting_structure": "a calculated one from the Alexandria database"}, "values": {"band_gap_eV": 0.0, "band_gap_with_spin_orbit_eV": 0.0}, "ground_state": {"method": "r²SCAN", "program": "dft", "energy_above_hull_meV_per_atom": 64, "band_gap_eV": 0.0, "band_gap_with_spin_orbit_eV": 0.0, "magnetic_order": "none"}, "notes_on_the_results": {"notes": ["When HSE06 is made self-consistent with spin–orbit coupling, there is still no gap."]}, "run_times": {"this_property": ["HSE06 single point with band energies (7 atoms, 108 k-points, bands at 3 k-points): 27 s on 16 vCPUs (Intel Xeon).", "r²SCAN+SOC single point with band energies (7 atoms, 242 k-points, with a search for the band edges over many further k-points): 21 s on 16 vCPUs (Intel Xeon).", "HSE06+SOC single point with band energies (7 atoms, 108 k-points, bands at 2 k-points): 4.1 min on 16 vCPUs (Intel Xeon).", "Together these used 79 vCPU-minutes."]}}